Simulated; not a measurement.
{"formula": "Mn22GeC6", "space_group": "P-1", "property": "Bader charges", "method": {"name": "r²SCAN, with Bader's analysis of the density", "program": "our DFT code", "known_error": "In our tests on over 100 crystals, our DFT code's and VASP's mean charges of an element differed by 0.01 e in the median, and by about 0.3 e at most, in perchlorates, where our DFT code's match a calculation with all the electrons."}, "notes": ["Sites are numbered by element in the order of the structure's list, and are given only where an element's atoms differ by 0.05 e or more.", "A Bader charge is not an oxidation state: in a salt it's usually smaller, and in an alloy it also counts how the atoms share the space.", "Our own script averages the atoms' charges, and gives any maximum of the density on a bond between two like atoms of a non-metal or metalloid to those atoms.", "Electrons between the atoms, as in an electride, count as an atom's unless the density has a maximum there.", "The remaining notes are on the crystal's structure and ground state.", "A non-collinear magnetic order, of which none was calculated, may be lower.", "r²SCAN can give a metal moments that are too large, or that the real one lacks, and can choose the wrong order.", "r²SCAN's large moments on Mn made several metals' volumes over 5% too large in our tests."], "caution": "The crystal's structure or ground state is in some doubt; see the notes after the results.", "values": {"mean_charges_e": {"Mn": 0.43, "Ge": -0.69, "C": -1.48}, "charges_of_unlike_sites_e": {"Mn1": 0.44, "Mn2": 0.32, "Mn3": 0.42, "Mn4": 0.52, "Mn5": 0.39, "Mn6": 0.41, "Mn7": 0.4, "Mn8": 0.41, "Mn9": 0.58, "Mn10": 0.44, "Mn11": 0.45}, "mean_basin_volumes_Å3": {"Mn": 10.8, "Ge": 15.2, "C": 9.8}}, "structure": {"cell": {"a": 7.543, "b": 7.571, "c": 7.581, "alpha": 61.14, "beta": 60.37, "gamma": 60.94}, "sites": [["Mn", "2i", 0.0087, 0.9967, 0.3407], ["Mn", "2i", 0.0095, 0.6579, 0.3433], ["Mn", "2i", 0.0151, 0.3389, 0.9837], ["Mn", "2i", 0.15, 0.6202, 0.6188], ["Mn", "2i", 0.2483, 0.2496, 0.2457], ["Mn", "2i", 0.3334, 0.999, 0.6586], ["Mn", "2i", 0.3362, 0.6561, 0.9954], ["Mn", "2i", 0.3522, 0.9869, 0.9977], ["Mn", "2i", 0.3753, 0.3791, 0.3889], ["Mn", "2i", 0.387, 0.8482, 0.3835], ["Mn", "2i", 0.3876, 0.3873, 0.8444], ["Ge", "1a", 0, 0, 0], ["C", "2i", 0.2856, 0.2934, 0.7102], ["C", "2i", 0.287, 0.7111, 0.2924], ["C", "2i", 0.2932, 0.7148, 0.7111]], "relaxed_in": "r²SCAN", "starting_structure": "a calculated one from the Alexandria database"}, "ground_state": {"method": "r²SCAN", "program": "our DFT code", "energy_above_hull_meV_per_atom": 92, "magnetic_order": "antiferromagnetic", "kind_of_order_is_decided_in_this_method": false}, "notes_on_the_results": {"notes": ["The remaining notes are on the crystal's structure and ground state.", "The crystal's relaxation began in space group Fm-3m with 29 atoms in the primitive cell, and didn't keep that symmetry.", "The magnetic order is undecided, since the lowest states are too close to rank with confidence."]}, "run_times": {"this_property": ["Our DFT code, r²SCAN single point with Bader charges (29 atoms, 7×7×7 k-mesh, spin-polarised): 32 min on 16 vCPUs (Intel Xeon)."]}}